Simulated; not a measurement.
{"formula": "BaCuBS3", "space_group": "C2/m", "property": "band gap", "method": {"name": "HSE06, without phonons or spin–orbit coupling, but for the values that name the coupling", "program": "dft", "known_error": "In our tests on 80 compounds of Cu or Ag, HSE06 missed the measured gap by 0.35 eV on average, and was usually too narrow."}, "notes": ["HSE06's band edges were sought on its k-mesh, at points where the ground state's bands lie at or near their edges, and where its own levels pointed to a narrower gap. So a place that symmetry doesn't fix is usually taken from those bands, and is only rough.", "Coordinates of k are in the reciprocal axes of the conventional cell."], "structure": {"cell": {"a": 11.604, "b": 6.554, "c": 7.666, "beta": 114.52}, "sites": [["Ba", "4i", 0.199, 0, 0.7163], ["Cu", "4g", 0, 0.2028, 0], ["B", "4i", 0.4609, 0, 0.2524], ["S", "4i", 0.2924, 0, 0.1748], ["S", "8j", 0.0528, 0.2594, 0.2999]], "relaxed_in": "r²SCAN", "starting_structure": "a calculated one from the Alexandria database"}, "values": {"band_gap_eV": 2.09, "gap_type": "indirect", "valence_top_at": "zone-boundary point k = (1, 0, −0.5)", "conduction_bottom_at": "near k = (0.28, 0, −0.16)", "least_direct_gap_eV": 2.12, "least_direct_gap_at": "near k = (0.28, 0, −0.16)", "band_gap_with_spin_orbit_eV": 2.09}, "ground_state": {"method": "r²SCAN", "program": "dft", "energy_above_hull_meV_per_atom": 44, "band_gap_eV": 1.31, "magnetic_order": "none"}, "notes_on_the_results": {"notes": ["Spin–orbit coupling doesn't change the gap in r²SCAN on this structure, and so is taken not to change HSE06's."]}, "run_times": {"this_property": ["HSE06 single point with band energies (12 atoms, 60 k-points, bands at 4 k-points): 31 s on 16 vCPUs (AMD EPYC).", "r²SCAN+SOC single point with band energies (12 atoms, 36 k-points, with a search for the band edges over many further k-points): 14 s on 16 vCPUs (AMD EPYC).", "Together these used 12 vCPU-minutes.", "Of these, the runs added for a study of the band edges with spin–orbit coupling (methods run: r²SCAN+SOC) used 3.7 vCPU-minutes.", "A calculation may also rest on runs that weren't added for it."]}}